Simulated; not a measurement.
{"property": "XPS core-level shifts at a defect", "host": "α-quartz SiO₂", "formula": "SiO2", "space_group": "P3_221", "defect": "F on a site of O next to a vacancy of Si", "symbol": "F_O–v_Si(+1)", "charge": 1, "series": ["Core-level shifts of F in α-quartz SiO₂", "Core-level shifts of the host's atoms around a guest on a site of O next to a vacancy of Si in α-quartz SiO₂"], "method": "Every value is calculated by DFT, and not measured, in the plane-wave PAW program VASP 6.6.1. The cell has 144 sites, on a lattice from r²SCAN in our DFT code, with one mean-value k-point, a cutoff of 410 eV and the PAW files F, O and Si_GW. The start is the lowest state of this charge in an earlier search of many sites, shapes and spins, in r²SCAN and HSE06. Its relaxation is in the meta-GGA r²SCAN, as a closed shell. That state's bonds, charges and core levels are used to choose at most three atoms, within 5.5 Å of the defect. On that structure, r²SCAN, the screened hybrid HSE06 and the GGA PBEsol give each one's binding energy as the difference of two total energies (ΔSCF), without and with a whole core hole. Its electron leaves the cell, the valence electrons relax, and the atoms and the other core electrons are held. The hole has no spin, and there is no spin–orbit coupling. Such an energy holds a constant of the PAW file, so only its shift is given, from a reference in the same supercell. Our own code aligns each cell with the perfect one by its far atoms' core levels, and takes out the potential of a charged defect's images, as Kumagai and Oba's point charges (Phys. Rev. B 89, 195205) in the crystal's calculated static permittivity. Bader charges are from critic2, with the smooth valence density summed in the whole density's basins, so they can differ from all-electron ones. The warm-ups start from neutral atoms' density, which in a charged cell draws a harmless warning from VASP's mixer (BRMIX).", "definitions": "A positive shift is to a higher binding energy. It's that between two peaks of one sample, with one Fermi level, in the limit of few defects. A defect that moves the Fermi level also moves all the peaks together, which isn't counted. A charged defect's own potential is counted, with no screening by free carriers or by a nearby defect of the other sign. The initial-state part is from the Kohn–Sham core level in the ground state, and the screening part is the rest, which is negative where the electrons screen the hole better than at the reference. The final state is the one that an SCF with a closed shell reached, and there are no satellites, widths or intensities. Few atoms lie beside a dilute defect, so a shift doesn't show that its peak could be seen. A small v is a vacancy.", "lab_check": "This method missed its lab check, whose mark was a mean miss of 25%. On 36 shifts of a host's atom with one or two known bonds changed, r²SCAN's mean miss was 0.63 eV, or 56% of the measured shifts' mean size (59% in HSE06 and 52% in PBEsol). Of the 34 that were measured at 0.3 eV or more, it gave 33 the right sign and 1 almost no shift, but it gave the smaller shift of Si–H in silicon the wrong sign. All are lines of O, C, Si, Ge or As, so no metal's line was checked, and none was measured at a lone defect in a bulk crystal. They are of the same bond at a surface, at an interface or in a film, where its strain, screening and charge differ. Our shift was too large in 13 of the 14 where our defect was charged (mostly O–H), and too small in 15 of the 22 where it was neutral. On 6 shifts between two forms of a guest, mostly in heavily doped or implanted samples, r²SCAN's mean miss was 2.55 eV (89%), with every sign right. Most of that miss is from two shifts in SiO₂ between forms of opposite charge, which it made about 2.5 times too large.", "known_error": "In our tests in r²SCAN, a cell about twice as large moved 35 shifts at 16 charged defects by a mean 0.02 eV (1.5% of their mean size) and at most 0.08, and 12 shifts at 6 neutral ones by a mean 0.04 eV (6%) and at most 0.15, at a deep defect in silicon. A cutoff of 600 eV with harder PAW files for the light elements moved 20 shifts by a mean 0.01 eV (0.7%). Like atoms' core levels in the perfect cells differ by up to 0.04 eV, and mostly by under 0.01, so a shift of under 0.1 eV means little. Searching 61 defects again, with three times the random moves, found a lower state at 7 of their 183 stable charges (4%).", "notes": ["In r²SCAN the core levels of the atoms far from F_O–v_Si(+1) scatter by 0.15 eV, so its alignment is less sure, and any error in that moves all its shifts alike.", "In our tests on a few gas molecules, the frozen core of this PAW file for Si made Si 2p shifts about 10% larger than all-electron ΔSCF's in PySCF with bonds to F or Cl, and about 20% with bonds to O."], "lines": [{"line": "F 1s", "atom": "F3", "which": "the defect's own F", "neighbours_in_r²SCAN": "1 Si at 1.58 Å", "Bader_charge_in_r²SCAN_e": -0.83, "against": "the line of F_O(+1) in the same crystal", "shift_eV": {"r²SCAN": -3.59, "HSE06": -3.59, "PBEsol": -3.43}, "agreement_between_methods": "The three methods agree on the sign. They span 0.16 eV, or 5% of their mean size.", "parts_in_r²SCAN_eV": {"initial_state": -3.87, "screening": 0.28}, "alignment_and_images_included_in_r²SCAN_eV": -0.21, "reference_sites_in_r²SCAN": [{"neighbours": "2 Si at 1.74 to 1.77 Å", "Bader_charge_e": -0.88}]}, {"line": "O 1s", "atom": "O1", "which": "part of the defect itself, on no site of O's own or sharing one", "neighbours_in_r²SCAN": "2 O at 1.42 to 1.49 Å", "Bader_charge_in_r²SCAN_e": -0.04, "against": "the line of O in the perfect crystal", "note": "With the hole the lowest empty level lies only 0.17 eV in PBEsol above the highest filled one, at this k-point. So some charge may have fallen towards that hole, or another final state may lie close by, and this shift is less sure.", "shift_eV": {"r²SCAN": 3.23, "HSE06": 3.43, "PBEsol": 3.18}, "agreement_between_methods": "The three methods agree on the sign. They span 0.25 eV, or 8% of their mean size.", "parts_in_r²SCAN_eV": {"initial_state": 3.94, "screening": -0.71}, "alignment_and_images_included_in_r²SCAN_eV": 0.52, "reference_sites_in_r²SCAN": [{"neighbours": "2 Si at 1.61 to 1.62 Å", "Bader_charge_e": -1.62}]}, {"line": "Si 2p", "atom": "Si6", "which": "the Si whose bonds the defect changes most, or one of several such, which is on or near a site of its own, 1.6 Å from the nearest part of the defect", "neighbours_in_r²SCAN": "1 F at 1.58 Å and 3 O at 1.61 to 1.62 Å", "Bader_charge_in_r²SCAN_e": 3.24, "against": "the line of Si in the perfect crystal", "shift_eV": {"r²SCAN": 0.74, "HSE06": 0.75, "PBEsol": 0.72}, "agreement_between_methods": "The three methods agree on the sign. They span 0.03 eV, or 4% of their mean size.", "parts_in_r²SCAN_eV": {"initial_state": 0.58, "screening": 0.16}, "alignment_and_images_included_in_r²SCAN_eV": 0.48, "reference_sites_in_r²SCAN": [{"neighbours": "4 O at 1.61 to 1.62 Å", "Bader_charge_e": 3.23}]}], "structure_in_r²SCAN": {"shape": "One O lies between the sites, with 2 O at 1.42 to 1.49 Å. One Si lies between the sites, with 4 O at 1.58 to 1.82 Å. One F lies on a 2-fold site of O, with 1 Si at 1.58 Å. A 4-fold site of Si is empty, 1.31 Å from the O, 4.42 Å from the Si and 1.80 Å from the F. A 2-fold site of O is empty, 2.21 Å from the O, 3.00 Å from the Si and 2.67 Å from the F. A 4-fold site of Si is empty, 3.77 Å from the O, 1.39 Å from the Si and 3.46 Å from the F.", "largest_force_eV_per_Å": 0.03, "triplet_above_the_closed_shell_at_this_structure_and_k_point_eV": 2.91, "nearest_and_most_shifted_atoms": {"columns": "atom, x, y and z (Å from the defect's middle), Bader charge (e), and initial-state shift (eV; F 1s, O 1s and Si 2p) from its own site in the perfect crystal, or for one of the defect's own atoms from its reference", "rows": ["O1 0.050 -0.895 -2.139 -0.04 +3.94", "Si2 -0.697 2.253 1.829 +3.21 +1.73", "F3 1.357 -1.618 0.535 -0.83 -3.87", "O4 -0.166 -2.186 -1.581 -0.76 +2.03", "O5 1.522 -0.691 -2.164 -0.82 +1.67", "Si6 1.840 -3.056 0.963 +3.24 +0.58", "O7 -1.104 2.895 0.442 -1.61 +1.29", "O8 0.829 1.843 1.896 -1.60 +1.17", "O9 -1.607 1.026 2.302 -1.60 +1.29", "O10 -1.092 3.543 3.051 -1.66 +3.29", "O11 3.315 -2.865 1.577 -1.61 +0.42", "Si12 -0.396 -3.336 -2.777 +3.22 +0.60", "Si13 1.890 0.844 -2.703 +3.21 +0.60", "O14 0.828 -3.633 2.082 -1.61 +0.52", "O15 1.885 -4.073 -0.293 -1.61 +0.53", "O16 -1.660 0.738 -3.368 -1.61 +0.32", "Si17 -0.607 5.188 2.623 +3.22 +1.64", "Si18 -2.066 3.153 4.484 +3.21 +1.59"]}, "references": {"F_O(+1)": "One F lies on a 2-fold site of O, with 2 Si at 1.74 to 1.77 Å."}, "primitive_cell_Å": ["4.9192 0.0000 0.0000", "-2.4596 4.2602 0.0000", "0.0000 0.0000 5.4160"], "supercell_matrix": [[-2, 1, 0], [-2, -3, 0], [2, 1, 2]], "nearest_image_Å": 13}, "run_times": ["r²SCAN relaxation in VASP, with core levels and a triplet's single point, 2 runs (143 to 144 atoms): 807 to 1,418 s each on 16 vCPUs (AMD EPYC).", "r²SCAN relaxation of the perfect cell in VASP, with core levels and Bader charges (144 atoms): 271 s on 16 vCPUs (Intel Xeon).", "r²SCAN single point in VASP, and its Bader charges in critic2, 3 runs (143 to 144 atoms): 191 to 266 s each on 16 vCPUs (AMD EPYC).", "r²SCAN single points without a core hole and with each, in VASP, from a semilocal warm-up, 4 runs (143 to 144 atoms): 193 to 662 s each on 16 vCPUs (AMD EPYC, Intel Xeon).", "HSE06 single point without a core hole, in VASP, from a semilocal warm-up, 3 runs (143 to 144 atoms): 603 to 669 s each on 16 vCPUs (AMD EPYC).", "HSE06 single point with a core hole, in VASP, from a semilocal warm-up, 6 runs (143 to 144 atoms): 624 to 1,044 s each on 16 vCPUs (AMD EPYC).", "PBEsol single points without a core hole and with each, in VASP, from a semilocal warm-up, 4 runs (143 to 144 atoms): 118 to 437 s each on 16 vCPUs (AMD EPYC).", "PBEsol single point without a core hole, in VASP, from a semilocal warm-up (144 atoms): 74 s on 16 vCPUs (Intel Xeon)."]}